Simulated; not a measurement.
{"formula": "BiGaTeO6", "space_group": "P312", "property": "surface energy and band edges", "of": {"face": "(1 0 -1 1)", "terminations": ["O, with O at 0.16 Å and Ga at 0.58 Å beneath it as cut", "O, with O at 0.23 Å and Te at 0.61 Å beneath it as cut"]}, "method": {"name": "r²SCAN on a slab", "program": "dft"}, "notes": ["The cut breaks 5.8 Bi–O (2.39 Å), 2.9 Ga–O (1.98 Å) and 2.9 Te–O (1.93 Å) bonds per nm², for the two new faces together.", "The slab's two sides differ, so its energy and stress are their means, and any pair of numbers is in the order of the terminations.", "The slab is bare and stoichiometric. A learned potential (PET-OMat) chose its cut.", "The values leave out spin–orbit coupling.", "The remaining notes are on the crystal's structure and ground state.", "With spin–orbit coupling a gap in r²SCAN is usually too narrow, so it needn't be nearer the real one than the gap without."], "caution": "Some of these results are doubtful; see the notes after them.", "values": {"mean_surface_energy_J_per_m2": null, "ionisation_energy_eV": null, "electron_affinity_eV": null}, "structure": {"cell": {"a": 5.163, "c": 5.01}, "sites": [["Bi", "1a", 0, 0, 0], ["Ga", "1d", "1/3", "2/3", 0.5], ["Te", "1f", "2/3", "1/3", 0.5], ["O", "6l", 0.3741, 0.0073, 0.2854]], "relaxed_in": "r²SCAN", "starting_structure": "a calculated one from the Open Quantum Materials Database", "slab": {"atoms": 54, "thickness_A": 20.0, "surface_cell": {"a": 5.16, "b": 7.19, "gamma": 69.0}}}, "ground_state": {"method": "r²SCAN", "program": "dft", "energy_above_hull_meV_per_atom": 0, "magnetic_order": "none"}, "notes_on_the_results": {"notes": ["As cut, the slab has an electric field inside, from a polar cut or from charge that passes between its sides, and it wasn't relaxed. Another termination of this face needn't have one. Such a field tilts a slab's levels, and makes its energy depend on its thickness. So its figures are unreliable, and none is given as a value.", "The remaining notes are on the crystal's structure and ground state.", "Without spin–orbit coupling, a wide gap in r²SCAN of an oxide of Bi is typically within about 10% of the measured edge of absorption."], "on_the_method": {"known_error": "None applies, since it gives no value."}}, "run_times": {"this_property": ["The learned potential PET-OMat, first guess at the structure, which DFT may not use (9 atoms): 8 s on 4 vCPUs (Intel Xeon).", "The learned potential PET-OMat, screening and relaxations of candidate slabs, 4 runs (at most 128 atoms): from 83 s (1 face) to 6.5 min (12 faces) on 16 vCPUs, summing to 11 min.", "r²SCAN single point, 14 runs: from 17 s (54 atoms, 6 k-points, cell with vacuum) to 9.4 min (108 atoms, 55 k-points, cell with vacuum) on 16 vCPUs (AMD EPYC), summing to 20 min.", "r²SCAN single point, 10 runs: from 8 s (9 atoms, 96 k-points) to 5.8 min (9 atoms, 1,760 k-points) on 4 vCPUs (AMD EPYC), summing to 8.8 min.", "r²SCAN relaxation in a fixed cell (27 atoms, 16 k-points, cell with vacuum, 6 steps): 30 s on 4 vCPUs (AMD EPYC 9R45).", "r²SCAN relaxation in a fixed cell, 7 runs (cell with vacuum): from 27 s (45 atoms, 16 k-points, 5 steps) to 53 s (72 atoms, 8 k-points, 5 steps) on 16 vCPUs, summing to 4.5 min.", "r²SCAN single point with band energies, 4 runs (cell with vacuum): from 44 s (45 atoms, 16 k-points, bands at 38 k-points) to 2.0 min (72 atoms, 12 k-points, bands at 22 k-points) on 16 vCPUs (AMD EPYC), summing to 5.1 min.", "r²SCAN single point with band energies, 2 runs (9 atoms, bands at 1 k-point): 9 s (4×4×4 k-mesh) and 10 s (96 k-points) on 4 vCPUs (AMD EPYC).", "HSE06 single point with band energies (9 atoms, 96 k-points, bands at 3 k-points): 19 s on 16 vCPUs (AMD EPYC).", "HSE06 single point, 4 runs (cell with vacuum): from 3.2 min (27 atoms, 9 k-points) to 13 min (54 atoms, 6 k-points) on 16 vCPUs (AMD EPYC), summing to 29 min.", "Together these used 19 vCPU-hours.", "These runs were for 6 cuts of its faces together."]}}